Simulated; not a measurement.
{"formula": "Cs2ZrMo3O12", "space_group": "C2/c", "property": "band gap", "method": {"name": "HSE06, without phonons or spin–orbit coupling, but for the values that name the coupling", "program": "dft"}, "notes": ["Coordinates of k are in the reciprocal axes of the conventional cell."], "structure": {"cell": {"a": 19.447, "b": 6.986, "c": 10.843, "beta": 105.52}, "sites": [["Cs", "8f", 0.1663, 0.4656, 0.0644], ["Zr", "4a", 0, 0, 0], ["Mo", "4e", 0, 0.6111, 0.25], ["Mo", "8f", 0.1311, 0.0966, 0.3207], ["O", "8f", 0.011, 0.2427, 0.8924], ["O", "8f", 0.074, 0.4672, 0.2684], ["O", "8f", 0.077, 0.1404, 0.4316], ["O", "8f", 0.0814, 0.0972, 0.1525], ["O", "8f", 0.1665, 0.1296, 0.8548], ["O", "8f", 0.2036, 0.2484, 0.3471]], "relaxed_in": "r²SCAN", "starting_structure": "a calculated one from the Materials Cloud three-dimensional crystals database, as copied in the data set Massive Atomic Diversity"}, "values": {"band_gap_eV": 5.12, "gap_type": "indirect, but nearly direct", "valence_top_at": "zone-boundary point k = (0.5, 0.5, −0.5)", "conduction_bottom_at": "zone-boundary point k = (1, 0, 0)", "least_direct_gap_eV": 5.15, "least_direct_gap_at": "zone-boundary point k = (1, 0, 0)", "band_gap_with_spin_orbit_eV": 5.11}, "ground_state": {"method": "r²SCAN", "program": "dft", "energy_above_hull_meV_per_atom": 0, "band_gap_eV": 4.08, "magnetic_order": "none"}, "notes_on_the_results": {"notes": ["The gap with spin–orbit coupling is HSE06's, less the 0.01 eV that the coupling takes from the gap in r²SCAN on this structure."], "on_the_method": {"known_error": "In our tests on 35 oxides of early transition metals to which it gave over 4 eV, HSE06's gap was always wider than the measured one, mostly an edge of absorption, by 1.0 eV on average."}}, "run_times": {"this_property": ["HSE06 single point with band energies (36 atoms, 9 k-points, bands at 5 k-points): 39 s on 16 vCPUs (AMD EPYC).", "r²SCAN+SOC single point with band energies (36 atoms, 16 k-points, with a search for the band edges over many further k-points): 44 s on 16 vCPUs (AMD EPYC).", "Together these used 22 vCPU-minutes.", "Of these, the runs added for a study of the band edges with spin–orbit coupling (methods run: r²SCAN+SOC) used 12 vCPU-minutes.", "A calculation may also rest on runs that weren't added for it."]}}